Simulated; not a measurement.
{"formula": "SrCaGa2Sn2", "space_group": "P6_3/mmc", "property": "optical response and colour of a metal", "method": {"name": "r²SCAN", "program": "dft", "known_error": "In our tests on 21 metals, its reflectance near 633 nm missed the measured one by 4 percentage points in the median, but by 19 to 28 in copper, TiN and AuAl₂, and in an earlier test by 38 in VN."}, "notes": ["The spectrum is that of independent particles, without local fields or spin–orbit coupling. The free electrons' damping isn't calculated, but taken as 0.1 eV. The transitions between bands are smeared by 0.1 eV, and their lifetimes, which would smooth peaks and dips, are left out.", "A reflectance is a flat surface's at normal incidence, and the colour is that of its mirror reflection in daylight. They and ε are means over polarisations. The film is free-standing and has that mean ε, and the sunlight is AM1.5G. The sphere is far smaller than the wavelength, and a value for a range is a mean over photon energy. The dip is the lowest clear local minimum from 390 to 750 nm, and its place is only rough.", "The lowest plasmon is taken as the first energy at which ε₁ rises through zero with an ε₂ under 2, or under 5 if that zero is sharp. The strongest peak of energy loss can lie far higher. Over 8 eV ε₁ often grazes zero, so the plasmon can be many eV wide, and another zero could have counted. Its energy hasn't been tested against measurement."], "caution": "The crystal's structure or ground state is in some doubt; see the notes after the results.", "values": {"unscreened_plasma_energy_of_free_electrons_eV": 2.43, "least_unscreened_plasma_energy_over_polarisations_eV": 1.93, "polarisation_of_plasmon_and_onset": "along c", "lowest_plasmon_eV": 12.34, "interband_onset_eV": 0.41, "reflectance_percent": {"450 nm": 54, "550 nm": 52, "633 nm": 51, "650 nm": 51}, "permittivity_at_633_nm": {"ε1": 11, "ε2": 20}, "dip_in_reflectance": {"wavelength_nm": 490, "reflectance_percent": 49}, "interband_ε2": {"0.5 eV": 3.6, "0.75 eV": 5.1, "1 eV": 24, "1.25 eV": 20, "1.5 eV": 21, "2 eV": 20, "3 eV": 17, "5 eV": 5.9}, "colour_CIELAB": {"L*": 77, "a*": 1, "b*": -1, "C*": 1}, "sunlight_absorbed_by_an_opaque_piece_percent": 48, "daylight_through_a_10_nm_film_percent": 19, "width_of_hyperbolic_range_eV": 0.02, "absorption_of_a_small_sphere_in_water_um2_per_um3": {"400 to 700 nm": 14, "700 to 1350 nm": 3.4}, "mean_interband_ε2_from_800_to_2500_nm": 15}, "structure": {"cell": {"a": 4.5, "c": 18.576}, "sites": [["Sr", "2b", 0, 0, 0.25], ["Ca", "2a", 0, 0, 0], ["Ga", "4f", "1/3", "2/3", 0.1536], ["Sn", "4f", "1/3", "2/3", 0.6089]], "relaxed_in": "r²SCAN", "starting_structure": "a calculated one from the Open Quantum Materials Database"}, "ground_state": {"method": "r²SCAN", "program": "dft", "energy_above_hull_meV_per_atom": 47, "magnetic_order": "none"}, "notes_on_the_results": {"notes": ["The free electrons' plasma energy is 2.43 eV (1.9 across c and 3.2 along c). The plasmon is given for light polarised along c, where the crystal conducts best. That polarisation's ε₁ first rises through zero at 0.55 eV, but with an ε₂ of 8.0 that is too damped to count as a plasmon. The lowest zero that is sharp, or has little loss, is the plasmon at 12.34 eV.", "Up to 8 eV, the mean ε₂ of the transitions between bands has a local peak of 25 at 2.3 eV. For light polarised along c, the ε₂ of the transitions between bands first reaches 1 at 0.41 eV. A clear window, in which it stays under 1 just above the plasmon, is looked for only where the plasmon lies under 5 eV.", "At 633 nm, by axis, ε is 18 + 25i across c and −2.1 + 9.3i along c. Depending on the polarisation, it reflects 53% across c and 46% along c, a contrast of 6 points by the unrounded values.", "The absorption of a small sphere of it in water has no strong, clear peak between 0.5 and 5 eV, but rises to 79 μm² per μm³ by 5 eV. The sphere's plasmon needs ε₁ near −3.5 and a small ε₂.", "From 2.66 eV to 5.23 eV, ε₁ is negative for one polarisation and positive for another, and that is the widest of several such stretches. But to count as hyperbolic it has to be larger in size than ε₂ in both, and no such range is 0.05 eV wide. Within that stretch it comes nearest at 3.48 eV, where ε is −7.0 + 15i across c and 3.7 + 7.9i along c.", "The remaining notes are on the crystal's structure and ground state.", "The crystal lies 47 meV per atom above another structure of this formula, one from OQMD in space group P6_3/mmc too but with its atoms arranged differently."]}, "run_times": {"this_property": ["r²SCAN single point with independent-particle optics (12 atoms, 300 k-points, 184 bands, k·p interpolation between the k-points): 3.5 min on 4 vCPUs (Intel Xeon)."]}}